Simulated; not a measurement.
{"formula": "Ag2CdGeTe4", "space_group": "I-4", "property": "electronic permittivity and Born charges", "method": {"name": "HSE06 perturbation theory, with the ions held, on the structure from r²SCAN+rVV10", "program": "dft", "known_error": "In our tests of HSE06 on 19 crystals without moments, the electronic permittivity was typically 2% from the measured one, and at worst 35% too low."}, "notes": ["The structure's stability wasn't tested in HSE06.", "The remaining notes are on the crystal's structure and ground state.", "The ground state's two gaps alone don't show whether spin–orbit coupling has inverted the bands.", "r²SCAN+rVV10 puts Cu's and Ag's filled d levels too high, so such a compound's gap is typically 0.6 to 1.1 eV too narrow, and can close.", "With spin–orbit coupling a gap in r²SCAN+rVV10 is usually too narrow, unless the bands are inverted, so it needn't be nearer the real one than the gap without."], "caution": "Some of these results are doubtful; see the notes after them.", "structure": {"cell": {"a": 6.387, "c": 12.422}, "sites": [["Ag", "2a", 0, 0, 0], ["Ag", "2c", 0, 0.5, 0.25], ["Cd", "2b", 0, 0, 0.5], ["Ge", "2d", 0, 0.5, 0.75], ["Te", "8g", 0.2334, 0.2579, 0.8699]], "relaxed_in": "r²SCAN+rVV10", "starting_structure": "a calculated one, made by putting other elements into a structure from the Materials Project or the Crystallography Open Database and relaxing it with the learned potential PET-OMat"}, "values": {"electronic_permittivity": null, "refractive_index": null, "principal_refractive_indices": null, "birefringence": null, "reflectance_below_the_gap": null, "electronic_polarisability_Å3_per_formula_unit": null, "electronic_permittivity_tensor": null, "born_charges_e": null}, "ground_state": {"method": "r²SCAN+rVV10", "program": "dft", "energy_above_hull_meV_per_atom": 6, "magnetic_order": "none"}, "notes_on_the_results": {"notes": ["The numbers that follow are only as calculated, and are too unsure to count as results. The response to a field didn't converge with the k-points of our usual mesh, and no finer one was run.", "Electronic permittivity ε∞, with the ions held: 8.29 in the plane of a and b and 8.53 along c, with a mean of 8.37. Well below the gap and above the vibrations, the mean gives a refractive index of 2.893, and the birefringence is 0.042, with the higher index for a field along c.", "Born charges in e, as means over directions: Ag1 +1.10, Ag2 +1.18 (principal values +0.90, +1.32 and +1.32), Cd +2.28, Ge +2.38, Te −1.73 (principal values −2.33, −1.59 and −1.28).", "Where the gap without exact exchange is narrow or closed, as it is here, HSE06's electronic permittivity can be far off.", "Spin–orbit coupling more than halves the gap in r²SCAN+rVV10, so these values, which leave it out, may be far off."]}, "run_times": {"this_property": ["HSE06 single point (8 atoms, 32 k-points): 28 s on 16 vCPUs (AMD EPYC).", "HSE06 DFPT permittivity and Born charges with their ground state (8 atoms, 32 k-points): 8.7 min on 32 vCPUs (AMD EPYC).", "Together these used 4.7 vCPU-hours."]}}